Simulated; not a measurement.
{"material": "amorphous Hf₅₀Mg₂₆Al₂₄ oxynitride with 50% N", "nominal_atomic_percent": {"Al": 10.45, "Hf": 21.78, "Mg": 11.32, "N": 28.22, "O": 28.22}, "how_its_cells_were_made": "The learned potential PET-MAD-S 1.6 cooled 6 melts of about 101 atoms (starting temperature 4100 to 4400 K) at 91 to 98 K/ps, with its pressure corrected to DFT's, to 45% of their starting temperature, and then to 300 K in a few ps. VASP, in r²SCAN+rVV10 without spin, then relaxed each glass's atoms and volume at 0 K. Springs kept the hot anions from pairing. So fast a quench leaves more disorder than a real glass has, and the composition may really crystallise or unmix.", "cell": "Number 5 of 6. One cell's values scatter about the glass's.", "atoms_in_the_cell": {"Al": 10, "Hf": 22, "Mg": 11, "N": 28, "O": 28}, "structure": {"method": "A learned potential's quench, last relaxed in r²SCAN+rVV10 by our DFT code.", "cubic_cell_side_angstrom": 10.862, "positions_angstrom": {"Al": [[4.77, 3.86, 4.51], [9.25, 4.4, 0.66], [5.93, 9.03, 1.32], [1.81, 0.64, 2.55], [5.86, 6.61, 3.4], [6.1, 1.96, 9.56], [2.73, 3.88, 6.86], [1.36, 4.6, 8.99], [2.61, 9.45, 0.65], [1.18, 9.75, 4.86]], "Hf": [[1.05, 1.68, 6.9], [8.03, 8.8, 4.09], [0.04, 6.67, 3.32], [9.87, 6.93, 9.21], [4.45, 9.7, 3.67], [4.22, 1.94, 1.91], [4.79, 5.75, 7.74], [10.58, 9.35, 1.55], [10.83, 7.25, 6.38], [3.09, 7.67, 5.69], [10.19, 1.13, 4.12], [8.49, 7.09, 1.16], [10.04, 4.19, 6.31], [6.83, 0.86, 4.04], [7.11, 3.26, 6.84], [3.72, 4.25, 10.41], [0.27, 10.19, 9.34], [5.5, 9.22, 8.38], [3.03, 7.13, 2.26], [4.62, 1.04, 6.41], [0.65, 2.04, 0.39], [9.18, 10.0, 6.73]], "Mg": [[7.95, 9.94, 9.82], [1.61, 3.67, 3.46], [7.78, 1.93, 1.22], [7.58, 3.86, 3.36], [5.13, 7.04, 0.05], [6.96, 4.66, 10.35], [1.2, 5.58, 0.73], [8.83, 2.0, 9.15], [3.21, 0.74, 9.63], [1.96, 7.62, 8.78], [7.91, 6.29, 6.05]], "N": [[4.24, 7.43, 3.98], [1.37, 8.21, 1.48], [3.24, 4.6, 8.47], [4.07, 8.94, 1.62], [9.3, 8.47, 10.73], [10.02, 5.61, 1.74], [3.51, 5.95, 0.73], [0.91, 3.74, 7.44], [5.98, 8.97, 10.31], [6.5, 7.22, 1.72], [9.38, 8.12, 2.75], [9.54, 5.88, 7.42], [2.91, 2.11, 6.36], [1.17, 7.91, 4.71], [3.51, 0.55, 3.22], [4.61, 2.33, 10.6], [4.41, 7.7, 7.48], [1.74, 3.7, 10.63], [9.12, 8.24, 5.73], [6.47, 9.94, 2.89], [5.86, 2.46, 5.23], [0.81, 2.17, 2.38], [0.5, 10.45, 3.27], [0.19, 0.03, 5.97], [0.76, 6.18, 9.68], [10.77, 8.53, 8.06], [10.75, 0.08, 0.32], [8.47, 10.82, 4.91]], "O": [[8.52, 1.96, 3.15], [9.0, 2.61, 7.22], [2.27, 9.37, 9.78], [1.9, 6.7, 7.01], [1.69, 5.59, 2.81], [6.53, 5.17, 7.02], [8.22, 4.22, 5.26], [3.62, 3.38, 3.21], [6.1, 1.86, 2.33], [1.35, 1.03, 8.87], [2.98, 9.68, 5.35], [5.89, 4.88, 3.61], [2.56, 0.51, 0.78], [7.37, 9.59, 7.82], [4.28, 10.78, 8.16], [0.2, 2.7, 5.07], [5.44, 5.57, 9.66], [10.62, 5.57, 4.92], [8.59, 5.68, 10.37], [9.45, 0.17, 8.61], [6.96, 7.2, 4.62], [5.9, 1.79, 7.78], [7.38, 0.99, 10.35], [7.66, 3.93, 1.26], [7.23, 3.29, 9.09], [9.72, 2.87, 10.77], [5.56, 10.53, 5.27], [3.89, 4.8, 5.83]]}}, "density": {"method": "The volume that VASP's r²SCAN+rVV10 gave after the learned potential's quench.", "known_error": "It was 4% from the measured density (root mean square) in 45 oxide glasses and dense films.", "g_per_cm3": 6.87}, "thermal_conductivity": {"method": "Calculated by the harmonic theory of Allen and Feldman, in r²SCAN+rVV10 without spin, by our plane-wave PAW DFT code. That relaxed the cell's atoms again at its volume, to 0.003 eV/Å, and found its force constants by perturbation theory, at 500 eV and Γ. They were interpolated to 4×4×4 wavevectors, with the long-ranged forces of the Born charges. A mode's diffusivity sums its couplings to the others by the heat flux, and we gave that sum's delta function a Gaussian's standard deviation of 1.3 meV, which is four spacings of the lower half of the modes. The modes have Bose–Einstein statistics, and the structure is frozen at every temperature. Anharmonicity, the long free paths of sound waves, any electrons' heat and a film's interfaces are left out.", "known_error": "It usually reads low, and it failed its check on films. For about 55 bulk oxide glasses at room temperature, it gave a median 0.8 of the measured value, and 0.65 to 1.1 for eight in ten. About a quarter of those were measured as diffusivities, which we multiplied by our own heat capacities. For 19 oxide and nitride films the median was 0.8 too, but that range was 0.5 to 1.6, and it predicted the changes between one laboratory's films no better than assuming none. In–Zn and In–Ga–Zn oxides read 0.45 to 0.75, and no oxide of Hf or Zr could be checked. Other temperatures are nearly unchecked, and the cold values can be much lower still, as Si₃N₄'s was at 100 K.", "at_300_k_w_per_m_k": 0.713, "along_x_y_and_z_at_300_k_w_per_m_k": [0.692, 0.693, 0.754], "by_temperature_w_per_m_k": {"100 K": 0.343, "150 K": 0.477, "200 K": 0.579, "250 K": 0.656, "300 K": 0.713, "400 K": 0.786, "500 K": 0.828, "600 K": 0.853}}, "dielectric_response": {"method": "Perturbation theory in r²SCAN+rVV10 by our DFT code, on a shifted 2×2×2 mesh, with the ions' part from the harmonic modes at Γ. One soft mode can dominate that part in a cell.", "known_error": "These weren't themselves checked against measurements. In 356 oxide cells both constants were a median 2% above those of a method in VASP, whose static constant erred by about 25% against measured oxides. That one was 1.6 to 1.8 times too high for five of nine films with much La or Zr, and only 0.4 to 0.6 of the four highest measured constants, those of Nb₂O₅, SrTa₂O₆, LaLuO₃ and a bismuth borate.", "electronic_dielectric_constant": 4.75, "static_dielectric_constant": 14.5, "mean_born_charges_e": {"Al": 2.7, "Hf": 4.37, "Mg": 2.16, "N": -2.91, "O": -2.34}}, "run_times": ["r²SCAN+rVV10 relaxation, perturbation theory with a field and Allen–Feldman sums in our DFT code (99 atoms): 700 s on 16 vCPUs (AMD EPYC)."]}